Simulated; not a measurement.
{"formula": "CaYCuTe2S", "space_group": "Cmcm", "property": "Bader charges", "method": {"name": "r²SCAN, with Bader's analysis of the density", "program": "our DFT code", "known_error": "In our tests on over 100 crystals, our DFT code's and VASP's mean charges of an element differed by 0.01 e in the median, and by about 0.3 e at most, in perchlorates, where our DFT code's match a calculation with all the electrons."}, "notes": ["A Bader charge is not an oxidation state: in a salt it's usually smaller, and in an alloy it also counts how the atoms share the space.", "Our own script averages the atoms' charges, and gives any maximum of the density on a bond between two like atoms of a non-metal or metalloid to those atoms.", "The values leave out spin–orbit coupling.", "The remaining notes are on the crystal's structure and ground state.", "r²SCAN puts Cu's and Ag's filled d levels too high, so such a compound's gap is typically 0.6 to 1.1 eV too narrow, and can close.", "With spin–orbit coupling a gap in r²SCAN is usually too narrow, so it needn't be nearer the real one than the gap without."], "structure": {"cell": {"a": 4.145, "b": 13.995, "c": 10.439}, "sites": [["Ca", "4c", 0, 0.28, 0.25], ["Y", "4a", 0, 0, 0], ["Cu", "4c", 0, 0.518, 0.25], ["Te", "8f", 0, 0.3506, 0.5695], ["S", "4c", 0, 0.9287, 0.25]], "relaxed_in": "r²SCAN", "starting_structure": "a calculated one from the Open Quantum Materials Database"}, "values": {"mean_charges_e": {"Ca": 1.52, "Y": 1.88, "Cu": 0.25, "Te": -1.16, "S": -1.32}, "mean_basin_volumes_Å3": {"Ca": 14.9, "Y": 15.2, "Cu": 14.9, "Te": 39.6, "S": 27.2}}, "ground_state": {"method": "r²SCAN", "program": "our DFT code", "energy_above_hull_meV_per_atom": 67, "magnetic_order": "none"}, "run_times": {"this_property": ["Our DFT code, r²SCAN single point with Bader charges (12 atoms, 144 k-points): 29 s on 4 vCPUs (AMD EPYC)."]}}